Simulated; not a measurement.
{"formula": "Ti5NbN6", "space_group": "C2/m", "property": "optical response and colour of a metal", "method": {"name": "r²SCAN", "program": "dft", "known_error": "In our tests on 21 metals, its reflectance near 633 nm missed the measured one by 4 percentage points in the median, but by 19 to 28 in copper, TiN and AuAl₂, and in an earlier test by 38 in VN."}, "notes": ["The spectrum is that of independent particles, without local fields or spin–orbit coupling. The free electrons' damping isn't calculated, but taken as 0.1 eV. The transitions between bands are smeared by 0.1 eV, and their lifetimes, which would smooth peaks and dips, are left out.", "A reflectance is a flat surface's at normal incidence, and the colour is that of its mirror reflection in daylight. They and ε are means over polarisations. The film is free-standing and has that mean ε, and the sunlight is AM1.5G. The sphere is far smaller than the wavelength, and a value for a range is a mean over photon energy. The dip is the lowest clear local minimum from 390 to 750 nm, and its place is only rough.", "The lowest plasmon is taken as the first energy at which ε₁ rises through zero with an ε₂ under 2, or under 5 if that zero is sharp. The strongest peak of energy loss can lie far higher."], "values": {"unscreened_plasma_energy_of_free_electrons_eV": 6.87, "least_unscreened_plasma_energy_over_polarisations_eV": 6.73, "polarisation_of_plasmon_and_onset": "none, as they are those of the mean ε", "lowest_plasmon_eV": 2.96, "interband_onset_eV": null, "width_of_clear_window_above_plasmon_eV": 0.0, "reflectance_percent": {"450 nm": 46, "550 nm": 80, "633 nm": 88, "650 nm": 89}, "permittivity_at_633_nm": {"ε1": -13, "ε2": 3.2}, "dip_in_reflectance": {"wavelength_nm": 400, "reflectance_percent": 13}, "interband_ε2": {"0.5 eV": 88, "0.75 eV": 31, "1 eV": 14, "1.25 eV": 8.0, "1.5 eV": 5.1, "2 eV": 2.5, "3 eV": 2.0, "5 eV": 5.3}, "plasmonic_quality_−ε1/ε2_at_633_nm": 3.9, "colour_CIELAB": {"L*": 91, "a*": -4, "b*": 30, "C*": 30}, "sunlight_absorbed_by_an_opaque_piece_percent": 20, "daylight_through_a_10_nm_film_percent": 63, "width_of_hyperbolic_range_eV": 0.0, "absorption_of_a_small_sphere_in_water_um2_per_um3": {"400 to 700 nm": 48, "700 to 1350 nm": 1.4}, "mean_interband_ε2_from_800_to_2500_nm": 22}, "structure": {"cell": {"a": 5.223, "b": 9.05, "c": 5.221, "beta": 109.43}, "sites": [["Ti", "2a", 0, 0, 0], ["Ti", "4g", 0, 0.3329, 0], ["Ti", "4h", 0, 0.1652, 0.5], ["Nb", "2d", 0, 0.5, 0.5], ["N", "4i", 0.2444, 0, 0.7561], ["N", "8j", 0.2451, 0.1706, 0.2465]], "relaxed_in": "r²SCAN", "starting_structure": "a calculated one from the Alexandria database"}, "ground_state": {"method": "r²SCAN", "program": "dft", "energy_above_hull_meV_per_atom": 33, "magnetic_order": "none"}, "notes_on_the_results": {"notes": ["The free electrons' plasma energy is 6.87 eV (7.0 at 50° from a, 6.9 along b and 6.7 at 31° from c). With the transitions between bands, the lowest plasmon lies at 2.96 eV, where the mean ε₁ rises through zero and ε₂, with the free electrons' part, is 2.2. With such a loss a zero counts only if its width is under a fifth of its energy, and this one's width is 0.45 eV.", "Up to 8 eV, the mean ε₂ of the transitions between bands has a local peak of 10 at 7.0 eV. It is already over 1 at 0.3 eV, the lowest energy that is looked at, so no onset is given. It is over 1 at the plasmon, so no clear window, in which it would stay under 1, opens there.", "Between 0.5 and 5 eV, a small sphere of it in water absorbs with its most prominent peak at 2.60 eV, where its cross-section for each volume is 105 μm² per μm³ and ε is −3.2 + 2.5i for the polarisation that absorbs most. The sphere's plasmon needs ε₁ near −3.5 and a small ε₂.", "From 7.74 eV to 8 eV, the highest that is looked at, ε₁ is negative for one polarisation and positive for another. But to count as hyperbolic it has to be larger in size than ε₂ in both, and no such range is 0.05 eV wide. Within that stretch it comes nearest at 7.96 eV, where ε is −0.18 + 7.4i along b and 0.20 + 7.8i at 25° from c."]}, "run_times": {"this_property": ["r²SCAN single point with independent-particle optics (12 atoms, 525 k-points, 125 bands, k·p interpolation between the k-points): 59 s on 16 vCPUs (AMD EPYC)."]}}